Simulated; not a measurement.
{"formula": "ScPd4Ag3", "space_group": "I4/mmm", "property": "plasma frequency and Fermi velocity", "method": {"name": "r²SCAN", "program": "The DFT code and BoltzTraP2 26.3.1", "known_error": "In our tests on 28 metals, its plasma frequencies missed the measured ones by 13% in the median and were mostly too high, most of all in the magnets Fe and FeSn, at 1.7 and 2.6 times the measured."}, "notes": ["BoltzTraP2 interpolated the bands from 387 irreducible k-points. The sums over the Fermi surface are at 300 K, without spin–orbit coupling. The plasma frequency is Drude's, unscreened. All electrons are taken to have one mean free path λ, which isn't calculated. Correlations that make electrons heavier are left out."], "values": {"plasma_frequency_eV": 3.87, "rms_fermi_velocity_1e5_m_per_s": 5.03, "resistivity_times_mean_free_path_1e-16_ohm_m2": 19.7, "lowest_plasma_frequency_eV": 3.75, "highest_plasma_frequency_eV": 4.11, "resistivity_times_mean_free_path_along_best_axis_1e-16_ohm_m2": 17.9, "resistivity_times_mean_free_path_along_worst_axis_1e-16_ohm_m2": 20.7}, "structure": {"cell": {"a": 4.167, "c": 14.94}, "sites": [["Sc", "2a", 0, 0, 0], ["Pd", "8g", 0, 0.5, 0.1222], ["Ag", "2b", 0, 0, 0.5], ["Ag", "4e", 0, 0, 0.2514]], "relaxed_in": "r²SCAN", "starting_structure": "a calculated one from the Alexandria database"}, "ground_state": {"method": "r²SCAN", "program": "dft", "energy_above_hull_meV_per_atom": 62, "magnetic_order": "none"}, "notes_on_the_results": {"notes": ["The plasma frequency is 3.75 eV in the ab plane and 4.11 along c, with a root mean square of 3.87. On their own k-mesh, these sums have 0.37 states per eV and atom at the Fermi level.", "The resistivity times λ is 20.7 × 10⁻¹⁶ Ω m² in the ab plane and 17.9 along c, with a harmonic mean of 19.7."]}, "run_times": {"this_property": ["r²SCAN single point with band energies, 2 runs (8 atoms, 400 k-points): 15 s (bands at 65 k-points) and 22 s (bands at 161 k-points) on 4 vCPUs (AMD EPYC).", "r²SCAN single point with band energies, 3 runs (8 atoms, 400 k-points): from 15 s (bands at 387 k-points) to 17 s (bands at 320 k-points) on 16 vCPUs (AMD EPYC), summing to 48 s.", "BoltzTraP2, band interpolation and Boltzmann transport, 3 runs (8 atoms, 4 bands): from 8 s (65 irreducible k-points) to 9 s (387 irreducible k-points) on 4 vCPUs (AMD EPYC), summing to 25 s.", "Together these used 17 vCPU-minutes."]}}